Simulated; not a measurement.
{"formula": "Ca(IO3)2·H2O", "space_group": "P2_1/c", "property": "band gap under pressure", "method": {"name": "r²SCAN, from cells of slightly less and more volume with the shape and atoms relaxed, at 0 K", "program": "dft", "known_error": "In our tests of r²SCAN on nine mostly stiff crystals without moments, the gap's dE/d ln V was on average 1.0 eV from the measured one and its dE/dP 7 meV per GPa, though a soft crystal's error per GPa can be many times that."}, "notes": ["The slopes leave out spin–orbit coupling, which can change them.", "The remaining notes are on the crystal's structure and ground state.", "The gap in r²SCAN is typically 20 to 30% too narrow, by our tests."], "caution": "Some of these results are doubtful; see the notes after them.", "structure": {"cell": {"a": 8.448, "b": 10.016, "c": 7.552, "beta": 95.05}, "sites": [["Ca", "4e", 0.2127, 0.007, 0.1657], ["H", "4e", 0.2167, 0.0816, 0.785], ["H", "4e", 0.3731, -0.0013, 0.8305], ["I", "4e", 0.0279, 0.6892, 0.0441], ["I", "4e", 0.4874, 0.685, 0.0527], ["O", "4e", 0.0056, 0.6003, 0.8323], ["O", "4e", 0.0206, 0.6407, 0.4592], ["O", "4e", 0.1705, 0.1707, 0.3917], ["O", "4e", 0.3033, 0.0658, 0.8762], ["O", "4e", 0.3382, 0.5624, 0.9775], ["O", "4e", 0.3516, 0.6871, 0.613], ["O", "4e", 0.4633, 0.1208, 0.2237]], "relaxed_in": "r²SCAN", "starting_structure": "a measured one from the Crystallography Open Database"}, "values": {"gap_slope_with_pressure_meV_per_GPa": -20.2, "gap_slope_with_log_volume_eV": 0.7, "least_direct_gap_slope_with_log_volume_eV": 0.45, "hydrostatic_bulk_modulus_GPa": 34.4}, "ground_state": {"method": "r²SCAN", "program": "dft", "energy_above_hull_meV_per_atom": 3, "band_gap_eV": 4.15, "band_gap_with_spin_orbit_eV": 4.1, "magnetic_order": "none"}, "notes_on_the_results": {"notes": ["With 2% less and more volume (steps of 0.02 in ln V), and the shape and atoms relaxed, the pressure changes by +0.73 and −0.65 GPa, which is a bulk modulus of 34.4 GPa. Each 1% of volume changes a by 0.24%, b by 0.37% and c by 0.41%, and the angles too.", "The r²SCAN gap changes by −14 meV when squeezed and by +13 meV when stretched, so dE/d ln V is 0.70 eV and dE/dP is −20.2 meV per GPa.", "The least direct gap changes by −10 meV when squeezed and by +8 meV when stretched, so its dE/d ln V is 0.45 eV and its dE/dP is −13.2 meV per GPa.", "A slope of under 1 eV in the volume is within the method's error, so even its sign is unsure."]}, "run_times": {"this_property": ["r²SCAN relaxation in a fixed cell, 7 runs (48 atoms, 60 k-points): from 68 s (4 steps) to 2.3 min (8 steps) on 16 vCPUs, summing to 11 min.", "r²SCAN single point with band energies, 3 runs (48 atoms, 16 k-points, bands at 53 k-points): 30 to 49 s each on 16 vCPUs, summing to 1.8 min.", "Together these used 3.5 vCPU-hours."]}}